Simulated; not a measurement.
{"formula": "Li4CuNi3O8", "space_group": "C2/m", "property": "refractive index and optical absorption", "method": {"name": "r²SCAN+U by independent particles, moved to HSE06's gap, without excitons, local fields, phonons or spin–orbit coupling", "program": "dft", "known_error": "We have no test on magnets, and in our tests on 54 other crystals with direct gaps over 1.2 eV, it missed the refractive index measured below the gap by 3% on average."}, "notes": ["HSE06 can hold up moments and open a false gap in a compound that is really a metal, as many with one d electron or a mixed valence are.", "The onsets share the error of HSE06's gap. In our tests on 44 magnetic insulators of 3d metals, HSE06 missed the measured gap, mostly an edge of absorption, by 0.7 eV on average, and was usually too wide.", "Coordinates of k are in the reciprocal axes of the conventional cell.", "The remaining notes are on the crystal's structure and ground state.", "r²SCAN binds monovalent Cu in oxides too weakly against divalent Cu and the metal, by about 0.1 eV for each Cu atom in our test against measurement. So it makes Cu₂O unstable against CuO and Cu, though the real one is stable.", "In our tests on oxides, the gap in r²SCAN with a U missed measured ones by 0.5 eV on average, and was about as often too wide as too narrow.", "r²SCAN+U can choose the wrong magnetic order, or give one to a crystal that really has none."], "caution": "Some of these results are doubtful; see the notes after them.", "structure": {"cell": {"a": 10.371, "b": 5.504, "c": 5.651, "beta": 122.2}, "sites": [["Li", "2a", 0, 0, 0], ["Li", "2b", 0, 0.5, 0], ["Li", "4f", 0.25, 0.25, 0.5], ["Cu", "2c", 0, 0, 0.5], ["Ni", "2d", 0, 0.5, 0.5], ["Ni", "4e", 0.25, 0.25, 0], ["O", "4i", 0.2546, 0, 0.2358], ["O", "4i", 0.2736, 0, 0.7996], ["O", "8j", 0.0044, 0.2441, 0.7271]], "relaxed_in": "r²SCAN+U (U = 2.4 eV on Ni)", "starting_structure": "a calculated one from the Materials Project"}, "values": {"refractive_index_at_long_wavelengths": 2.42, "electronic_permittivity": 5.87, "refractive_index_at_589_nm": 2.77, "refractive_index_at_589_nm_by_polarisation": {"at 22° from a": 2.41, "at 11° from c": 2.82, "along b": 3.04}, "birefringence_at_long_wavelengths": 0.583, "birefringence_at_589_nm": 0.634, "abbe_number": null, "onset_of_direct_absorption_at_1_per_μm_eV": 2.29, "onset_above_band_gap_eV": 0.37, "onset_of_direct_absorption_at_10_per_μm_eV": 2.45, "direct_absorption_at_589_nm_per_μm": 0, "efficiency_of_an_ideal_solar_cell_0.5_μm_thick_by_direct_absorption_percent": 13.4}, "ground_state": {"method": "r²SCAN+U", "program": "dft", "energy_above_hull_meV_per_atom": 29, "magnetic_order": "ferrimagnetic"}, "notes_on_the_results": {"notes": ["Every transition is moved up by 1.53 eV, which makes the least direct gap 2.27 eV, as in HSE06. The band gap in HSE06 is 1.92 eV, and without phonons nothing is absorbed between the two. The calculated cell is nearly 4 copies of a smaller one, whose bands it folds together, so the least direct gap here may be an indirect gap of that smaller cell.", "The transition across r²SCAN+U's least direct gap, at a point near k = (0.73, 0, −0.45) in this cell's folded zone, is weak: its Kane energy 2|p|²/m is 0.02 eV, as a mean over polarisations. No transition at that point up to 3.0 eV higher has a mean Kane energy of 1 eV.", "Some polarisation reaches 1 per μm at 2.27 eV, and at 2.38 eV all of them do, a spread of 0.11 eV. The first polarisation lies along b and the last at 19° from c, 90° apart.", "Up to 9 eV, the mean ε₂, smoothed by 0.1 eV, has peaks of 4.2 at 2.6 eV and 8.3 at 4.6 eV.", "The mean index rises by 0.4953 from 656 to 486 nm, for an Abbe number of 3.6, which doesn't count, since the crystal absorbs at or near those wavelengths.", "Sunlight (AM1.5G) offers 16.6 mA/cm² above the band gap of 1.92 eV, of which a film 500 nm thick on a mirror, with no reflection at its front, absorbs 9.1 by direct transitions. With only the radiative loss of a perfect absorber with that gap, a film's efficiency would be 13.4%. That is as uncertain as the absorption near the edge.", "The shift exceeds the gap that it corrects, so the strength of the absorption near the edge is uncertain. Where that absorption is strong, the index is uncertain too, even at long wavelengths. In a magnet one shift for all transitions is crude, and those within an ion's own shell, which colour many such crystals, are missing."]}, "run_times": {"this_property": ["HSE06 single point with band energies (16 atoms, 48 k-points, bands at 7 k-points, spin-polarised): 47 s on 16 vCPUs (Intel Xeon).", "r²SCAN+U single point with independent-particle optics (16 atoms, 384 k-points, 119 bands, k·p interpolation between the k-points, spin-polarised): 1.9 min on 16 vCPUs (Intel Xeon).", "r²SCAN+U single point with independent-particle optics (16 atoms, 384 k-points, 1 k-point for the optics, 35 empty bands, spin-polarised): 81 s on 16 vCPUs (Intel Xeon).", "Together these used 65 vCPU-minutes."]}}